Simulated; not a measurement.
{"formula": "CrGeTe6", "space_group": "C2/m", "property": "band gap", "method": {"name": "HSE06, without phonons or spin–orbit coupling", "program": "dft", "known_error": "In our tests HSE06 left no gap in two magnets that are measured to have one of about 1 eV or more."}, "notes": ["The calculation keeps the crystal's symmetry, so it could miss a gap that needs orbitals or charges to order, or atoms to pair.", "The remaining notes are on the crystal's structure and ground state.", "r²SCAN+rVV10 can give a metal moments that are too large, or that the real one lacks, and can choose the wrong order."], "caution": "The crystal's structure or ground state is in some doubt; see the notes after the results.", "values": {"band_gap_eV": 0.0}, "structure": {"cell": {"a": 14.31, "b": 3.926, "c": 17.167, "beta": 100.21}, "sites": [["Cr", "4i", 0.2073, 0, 0.2455], ["Ge", "4i", 0.2389, 0, 0.4047], ["Te", "4i", 0.0883, 0, 0.1066], ["Te", "4i", 0.108, 0, 0.6379], ["Te", "4i", 0.1766, 0, 0.7971], ["Te", "4i", 0.3392, 0, 0.991], ["Te", "4i", 0.3708, 0, 0.5376], ["Te", "4i", 0.4214, 0, 0.7428]], "relaxed_in": "r²SCAN+rVV10", "starting_structure": "a calculated one from the Open Quantum Materials Database"}, "ground_state": {"method": "r²SCAN+rVV10", "program": "dft", "energy_above_hull_meV_per_atom": 128, "band_gap_eV": 0.0, "band_gap_with_spin_orbit_eV": 0.0, "magnetic_order": "ferromagnetic", "kind_of_order_is_decided_in_this_method": false}, "notes_on_the_results": {"notes": ["Neither spin has a gap at the Fermi level in HSE06.", "The remaining notes are on the crystal's structure and ground state.", "The crystal's relaxation moved far from the starting structure.", "The magnetic order is undecided, since the lowest states are too close to rank with confidence."]}, "run_times": {"this_property": ["HSE06 single point with band energies, 2 runs (16 atoms, 40 k-points, bands at 9 k-points, spin-polarised): 1.7 to 1.8 min each on 32 vCPUs (AMD EPYC).", "PBEsol+U single point, 6 runs (16 atoms, 12 k-points, spin-polarised): 14 to 22 s each on 4 vCPUs (AMD EPYC), summing to 1.8 min.", "PBEsol+U search for the lowest filling of the orbitals (16 atoms, 12 k-points, spin-polarised, light settings): 41 s on 4 vCPUs (AMD EPYC).", "Together these used 2.0 vCPU-hours."]}}